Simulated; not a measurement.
{"series": "Ru(C2H4)Cp(CO)2* (Cp is cyclopentadienyl, C5H5), on the clean faces of conductors", "what_changes": "the face", "about": "These values are gathered from the members' own records, and the series may have further members that aren't given here. A pair of members is compared in the methods that have both. The methods disagree on it if two put it in opposite orders, each by more than any stated margin, and it's otherwise too close to tell if one is within that margin. Signs are counted likewise. A percentage is null where the mean size is within the margin. Agreement between methods doesn't show that they're right.", "quantities": [{"quantity": "the energy of Ru(solid) + 9 CH4(g) + 2 H2O(g) → Ru(C2H4)Cp(CO)2* + 15.5 H2(g), in eV", "methods_and_checks": ["Plane-wave PAW DFT. rev-vdW-DF2 made the structures and vibrations, from starts that learned potentials proposed, and r²SCAN+rVV10, optB88-vdW and RPBE are single points on those structures. optB88-vdW is close kin to rev-vdW-DF2, so their agreement shows little, and RPBE has no dispersion, so it binds large fragments too weakly. A star marks what is adsorbed. Each fragment is alone in its cell on a clean face, where a film that grows is crowded and rough. Energies are electronic, with no zero-point energy unless they say so. Against 9 binding energies of H, O and small molecules on Ru, Rh and Ir, derived from measurements, the mean absolute error was 0.33 eV (29% of the mean size) in rev-vdW-DF2, 0.49 (43%) in r²SCAN+rVV10, 0.33 (29%) in optB88-vdW and 0.29 (25%) in RPBE. In rev-vdW-DF2, all of them were too strong. RPBE's error is mostly that of NH₃ and two alkanes, which it binds too weakly or not at all. In rev-vdW-DF2, 7 differences between them of over 0.2 eV (0.61 on average) were 25% off, and 100% had the right sign. So rev-vdW-DF2 missed our pass mark (0.2 eV and 25%, with differences under 50% off and 85% right in sign). Trends between faces are barely tested. No measured case had a halogen, a precursor or a large ligand, or was on Mo or a compound. In all 26 whole reactions that were checked against tabulated enthalpies (of metal halides, carbonyls and RuO₄), all four methods put the way from the gaseous precursor to the film too far uphill, by a mean 1.6 to 1.9 eV a molecule (47% to 57% of the mean size). Their spread doesn't show this error, and how it's shared among the steps is unknown."], "members": [{"member": "Ru(0001)", "note": "It has a ligand that touches its Ru only by another atom than the usual C, which is 2.68 Å away. It has a ring that lies on the slab, and holds its Ru by only one carbon, so it's well on the way to splitting.", "rev-vdW-DF2": 7.47, "r²SCAN+rVV10": 8.29, "optB88-vdW": 7.46, "RPBE": 11.22}, {"member": "Ru(10-11)", "note": "It has a ligand that touches its Ru only by another atom than the usual C, which is 2.77 Å away. It has a ring that lies on the slab, and holds its Ru by only one carbon, so it's well on the way to splitting. In DFT 2 of its 4 starts didn't stay whole, and the lowest of those became Ru(C2H4)(CO)2* + (Cp)*, so this minimum may be a high and short-lived one, whose energy is no guide to how strongly the face binds it.", "rev-vdW-DF2": 6.58, "r²SCAN+rVV10": 7.37, "optB88-vdW": 6.57, "RPBE": 10.31}, {"member": "Ru(10-15)", "note": "It has a ring that lies on the slab, and holds its Ru by only one carbon, so it's well on the way to splitting. In DFT 2 of its 5 starts didn't stay whole, and the lowest of those became RuCp(CO)2* + C2H4*, so this minimum may be a high and short-lived one, whose energy is no guide to how strongly the face binds it.", "rev-vdW-DF2": 6.82, "r²SCAN+rVV10": 7.47, "optB88-vdW": 6.94, "RPBE": 10.86}], "agreement": {"margin": 0.05, "all methods but RPBE": {"on_each_member's_sign": {"agree": 3, "disagree": 0}, "on_each_pair's_order": {"agree": 3, "disagree": 0}}, "all methods": {"on_each_member's_sign": {"agree": 3, "disagree": 0}, "on_each_pair's_order": {"agree": 3, "disagree": 0}}, "r²SCAN+rVV10 against rev-vdW-DF2": {"on_each_member's_sign": {"agree": 3, "disagree": 0}, "on_each_pair's_order": {"agree": 3, "disagree": 0}, "mean_difference": 0.753, "mean_absolute_difference_as_percent_of_the_mean_size": 10.8, "mean_absolute_difference_in_changes_between_members_as_percent_of_their_mean_size": 19.1}, "optB88-vdW against rev-vdW-DF2": {"on_each_member's_sign": {"agree": 3, "disagree": 0}, "on_each_pair's_order": {"agree": 3, "disagree": 0}, "mean_difference": 0.0333, "mean_absolute_difference_as_percent_of_the_mean_size": 0.7, "mean_absolute_difference_in_changes_between_members_as_percent_of_their_mean_size": 14.6}, "RPBE against rev-vdW-DF2": {"on_each_member's_sign": {"agree": 3, "disagree": 0}, "on_each_pair's_order": {"agree": 3, "disagree": 0}, "mean_difference": 3.84, "mean_absolute_difference_as_percent_of_the_mean_size": 55.2, "mean_absolute_difference_in_changes_between_members_as_percent_of_their_mean_size": 34.8}}}]}